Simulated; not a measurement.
{"formula": "C28H30MnN6O8S2", "space_group": "P-1", "property": "magnetic ground state among collinear orders", "method": {"name": "r²SCAN+rVV10", "program": "dft", "known_error": "On insulators without a U in our tests, it told rightly whether a magnet has a net moment or is an antiferromagnet in 124 of 135, missed measured ordered moments by 0.4 μB on average, and gave an order to 9 of 22 that really have none. Its competing phases and elements may have used one too. Put on one zero, their energies agreed within 0.13 meV per atom in nine of ten, but about one magnetic run in fifty ended in another state."}, "notes": ["The moments are spins alone, and a site's is that within a sphere whose radius is about 0.4 of its atom's shortest bond.", "Without a U, the gap in r²SCAN+rVV10 of a compound with moments on an open d shell can be several times too narrow."], "caution": "Some of these results are doubtful; see the notes after them.", "values": {"magnetic_order": "ferromagnetic", "kind_of_order_is_decided_in_this_method": false, "net_moment_μB_per_formula_unit": 4.99, "magnetisation_T": 0.077, "site_moments_μB": {"Mn": 4.18}}, "structure": {"cell": {"a": 6.948, "b": 7.762, "c": 14.695, "alpha": 102.64, "beta": 100.03, "gamma": 92.6}, "sites": [["N", "2i", 0.0603, 0.0985, 0.8726], ["N", "2i", 0.0772, 0.6516, 0.4151], ["N", "2i", 0.1165, 0.2524, 0.0932], ["H", "2i", 0.0407, 0.358, 0.9394], ["H", "2i", 0.0689, 0.4785, 0.7983], ["H", "2i", 0.0803, 0.8475, 0.7933], ["H", "2i", 0.1122, 0.9454, 0.6471], ["H", "2i", 0.1394, 0.1755, 0.5672], ["H", "2i", 0.218, 0.3944, 0.6367], ["H", "2i", 0.2912, 0.6451, 0.9438], ["H", "2i", 0.2793, 0.9324, 0.2875], ["H", "2i", 0.3416, 0.8861, 0.0895], ["H", "2i", 0.3454, 0.1848, 0.4389], ["H", "2i", 0.3727, 0.8204, 0.8955], ["H", "2i", 0.4305, 0.7136, 0.1918], ["H", "2i", 0.4643, 0.0844, 0.2724], ["H", "2i", 0.4701, 0.0812, 0.6643], ["H", "2i", 0.5271, 0.7635, 0.9913], ["Mn", "1a", 0, 0, 0], ["C", "2i", 0.0573, 0.2714, 0.8729], ["C", "2i", 0.0733, 0.3376, 0.7942], ["C", "2i", 0.0816, 0.9866, 0.7923], ["C", "2i", 0.0939, 0.2202, 0.7107], ["C", "2i", 0.0987, 0.0419, 0.7104], ["C", "2i", 0.1061, 0.2833, 0.6219], ["C", "2i", 0.1041, 0.4729, 0.408], ["C", "2i", 0.2439, 0.7607, 0.4645], ["C", "2i", 0.2411, 0.3382, 0.1528], ["C", "2i", 0.3102, 0.4661, 0.4545], ["C", "2i", 0.3747, 0.7747, 0.9606], ["C", "2i", 0.3948, 0.6401, 0.4888], ["C", "2i", 0.4118, 0.3197, 0.4646], ["C", "2i", 0.4295, 0.9477, 0.2757], ["O", "2i", 0.0225, 0.6473, 0.6273], ["O", "2i", 0.255, 0.9214, 0.4829], ["O", "2i", 0.2914, 0.9024, 0.0249], ["O", "2i", 0.4528, 0.8369, 0.1879], ["S", "2i", 0.4114, 0.4549, 0.2364]], "relaxed_in": "r²SCAN+rVV10", "starting_structure": "a measured one from the Crystallography Open Database"}, "ground_state": {"method": "r²SCAN+rVV10", "program": "dft", "energy_above_hull_meV_per_atom": 219}, "notes_on_the_results": {"notes": ["The lowest orders that were compared lie within 1 meV per magnetic atom of each other, so in this method the crystal would order only below about 10 K, if at all, unless other pairs of spins couple more strongly.", "The magnetic order is undecided, since the lowest states are too close to rank with confidence. One of them has opposed spins and no net moment, and the values are for another.", "This is the lowest state found from eight collinear starts. With the full k-points, and relaxed only where that promised a gain, the best other state, in which the share of Mn–Mn pairs that are opposed is all at 6.95 Å, none at 7.76 Å and all at 14.70 Å, lies within 0.1 meV per Mn of it.", "Other spin states of Mn were relaxed from the one that is given, of a net 5 μB per Mn, with any net moment held. They kept its symmetry, so another distortion could lower them. The state of 3 μB lies 549 meV per Mn higher, and has no gap, so it may well need such a distortion. Holding a net 1 μB per Mn in place of 5 costs 1.8 eV with no atom moved, so that wasn't relaxed."]}}